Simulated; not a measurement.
{"formula": "Hf2TeS6", "space_group": "C2/m", "property": "point defect", "of": {"defect": "Te vacancy"}, "method": {"name": "r²SCAN+rVV10 supercell at one k-point, searched from several starting structures in PBEsol, corrected for its size, and set against HSE06's band edges", "program": "VASP 6.6.1, with our DFT code for the band edges and the permittivity, and pydefect 0.10.1 for the correction"}, "notes": ["Charges from +2 to −4 were calculated, in a supercell of 54 atoms whose images lie 11.0 Å apart. There, at one mean-value k-point, away from Γ, VASP relaxed 50 defect structures with PBEsol, and then, with r²SCAN+rVV10, the best at each charge that the defect held. A relaxation stops, often at its first step in the second functional, once it is predicted to gain under 4 meV more in the first or 8 meV in the second, and that gain is counted. One that runs out of steps may have up to 50 meV left. The size correction (after Kumagai and Oba) uses a static permittivity of 5 to 137 by axis.", "Only the nearest neighbours are listed, so longer bonds may be left out.", "The remaining notes are on the crystal's structure and ground state.", "The gap in r²SCAN+rVV10 is typically 20 to 30% too narrow, by our tests."], "caution": "Some of these results are doubtful; see the notes after them.", "structure": {"cell": {"a": 16.123, "b": 3.676, "c": 7.354, "beta": 102.36}, "sites": [["Hf", "4i", 0.3307, 0, 0.6625], ["Te", "2a", 0, 0, 0], ["S", "4i", 0.1673, 0, 0.0951], ["S", "4i", 0.1698, 0, 0.5785], ["S", "4i", 0.4932, 0, 0.7389]], "relaxed_in": "r²SCAN+rVV10", "starting_structure": "a calculated one from the Alexandria database"}, "values": {"host_band_gap_eV": 1.75, "stable_charges": [2, 0, -2, -4], "transition_levels": [{"charges": "+2/0", "above_valence_band_eV": 0.66, "below_conduction_band_eV": 1.09}, {"charges": "0/-2", "above_valence_band_eV": 0.8, "below_conduction_band_eV": 0.96}, {"charges": "-2/-4", "above_valence_band_eV": 1.03, "below_conduction_band_eV": 0.72}], "formation_energy_with_fermi_level_at_valence_band_top_eV": {"+2": 0.67, "+1": 2.05, "0": 1.99, "-1": 3.22, "-2": 3.58, "-3": 5.11, "-4": 5.64}, "formation_energy_with_fermi_level_in_mid_gap_eV": 1.83, "growth_for_these_energies": {"favours_the_defect": "most", "chemical_potentials_from_elements_at_0_K_eV": {"Te": 0.0}, "in_equilibrium_with": ["the phases into which the crystal would decompose, in its place", "elemental Te"]}, "capture_of_a_carrier": {"charge_before": -3, "captures": "electron", "zero_phonon_line_eV": 1.22, "relaxation_energy_eV": 0.48, "mean_phonon_energy_meV": 23, "huang_rhys_factor": 20.6, "classical_barrier_to_nonradiative_capture_eV": 0.29, "emission_peak_if_radiative_eV": 0.74, "emission_width_at_300_K_eV": 0.38}}, "ground_state": {"method": "r²SCAN+rVV10", "program": "our DFT code", "energy_above_hull_meV_per_atom": 71, "magnetic_order": "none"}, "notes_on_the_results": {"notes": ["Aligned by the mean electrostatic potential, HSE06's valence-band top lies 0.18 eV below r²SCAN+rVV10's, and its conduction-band bottom 0.21 eV above r²SCAN+rVV10's, whose gap is 1.36 eV with the supercell's settings. These values leave out spin–orbit coupling, which hardly changes the ground state's gap. Unless it is said below, a deep level stays put while those edges move, so its depth changes by that edge's shift.", "The level (+2/0) takes more than one electron at once (negative U), and there the charge +1 lies 0.72 eV higher. The level (0/−2) takes more than one electron at once (negative U), and there the charge −1 lies 0.43 eV higher. The level (−2/−4) takes more than one electron at once (negative U), and there the charge −3 lies 0.50 eV higher.", "At a charge of −4, its 6 nearest S (at first 2.64 Å away) move about 0.05 Å outwards. At a charge of −2, its 6 nearest S (at first 2.64 Å away) move by up to 0.2 Å outwards and 0.8 Å inwards, and two S have formed a bond of 2.10 Å. At a charge of 0, one S atom nearby moves 2.1 Å towards the site, and then has 2 S at 2.09 Å. At a charge of +2, one S atom nearby moves 2.2 Å, into the empty site, and then has 2 S at 2.07 Å, and 5 atoms have between them formed 3 S–S bonds of 2.07 Å.", "These energies put the crystal 71 meV per atom above its competing phases of other formulas, so it is taken as level with them, which narrows the chemical potentials' range or fixes them.", "At a charge of −3 the defect can capture an electron from the conduction-band bottom, which frees 1.22 eV. The atoms then move, by 3.4 amu^½ Å in mass-weighted distance, and give 0.48 eV to phonons, so the emission peaks at 0.74 eV. Of that relaxation, 0.19 eV is the correction for the cell's size, mostly for the ions' polarisation beyond it. The motion and its forces are only those within the cell. By the forces that set off that motion, the phonons' mean energy is 23 meV, and so the Huang–Rhys factor is 21. That makes the band 0.25 eV wide at half its height in the cold, and 0.38 eV at 300 K. The two states' parabolas cross 0.29 eV up, which is the classical barrier to capture without light. Any error in HSE06's gap passes into these energies. This capture is at the level (−3/−4), 0.53 eV above the valence-band top and 1.22 eV below the conduction-band bottom. That isn't among the levels above, since the state at a charge of −3 misses being stable by 0.50 eV where it comes nearest. In that state, with one unpaired electron and 51% of the atoms' spin on one S, its 6 nearest S (at first 2.64 Å away) move by up to 0.1 Å outwards and 0.1 Å inwards. Stiff modes rule the phonons' mean energy, so the Huang–Rhys factor is a lower bound. In our tests in GaN, this method's emission peaks were 0.15 to 0.9 eV too low.", "At a charge of −2 or above, the vacancy's holes can bond the anions around it in many ways. So further starting structures brought those anions together, or moved one towards the empty site. The most promising new structures, if any, were also relaxed in r²SCAN+rVV10, and count where it finds them clearly lower. A still lower one isn't ruled out. Not every starting structure settled in the search for a distortion that traps a hole at a charge of −4, so a lower state at a charge of −3 may have been missed.", "These further numbers aren't settled. At a charge of −3 the search for a trapped hole found one that is bound by 0.43 eV, but its level reached the gap's other edge, where this method can't follow it. The distortion that traps the hole costs 0.58 eV, so that its light would peak at 0.74 eV.", "With the Fermi level less than 0.34 eV below the conduction-band bottom its energy is below zero, so it would form until it had pushed the Fermi level back. No growth is in equilibrium with so unstable a crystal. Its own atoms' chemical potentials are on average 0.07 eV higher than those that are used, and one element's may be many times that, which would shift the formation energies, but not the levels."], "on_the_method": {"known_error": "This sort of defect wasn't checked systematically, but donors' levels deeper than 0.1 eV were 0.4 eV from measured ones on average, and anion vacancies' 0.6 eV; formation energies were 0.5 eV off for Schottky and Frenkel pairs, nearly all in halides, and a like calculation of neutral oxygen vacancies was 0.8 eV off."}}, "run_times": {"this_property": ["Our DFT code, r²SCAN single point, 2 runs (9 atoms): 9 s (36 k-points) and 13 s (200 k-points) on 4 vCPUs (AMD EPYC).", "Our DFT code, r²SCAN single point with band energies, 3 runs (9 atoms, 36 k-points): from 11 s (bands at 25 k-points) to 22 s (bands at 110 k-points) on 4 vCPUs (AMD EPYC), summing to 48 s.", "Our DFT code, HSE06 single point with band energies (9 atoms, 80 k-points, bands at 4 k-points): 97 s on 16 vCPUs (AMD EPYC).", "Our DFT code, r²SCAN single point with band energies (9 atoms, 96 k-points, bands at 4 k-points): 18 s on 4 vCPUs (Intel Xeon).", "Our DFT code, r²SCAN DFPT Γ-point phonons, permittivity and Born charges with their ground state (9 atoms, 80 k-points, further k-points of its own for the field's response): 38 s on 16 vCPUs (AMD EPYC).", "Our DFT code, r²SCAN DFPT Γ-point phonons with their ground state (9 atoms, 288 k-points): 74 s on 16 vCPUs (Intel Xeon).", "pydefect, finite-size charge corrections, 54 runs: 2 to 8 s each on 4 vCPUs, summing to 3.1 min.", "Its runs, timed or not, include those on the perfect crystal, and any on an element, but not those behind its hull of competing phases."]}}